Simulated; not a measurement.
{"formula": "LaMg2Cu9", "space_group": "P6_3/mmc", "property": "Bader charges", "method": {"name": "r²SCAN, with Bader's analysis of the density", "program": "our DFT code", "known_error": "In our tests on over 100 crystals, our DFT code's and VASP's mean charges of an element differed by 0.01 e in the median, and by about 0.3 e at most, in perchlorates, where our DFT code's match a calculation with all the electrons."}, "notes": ["Sites are numbered by element in the order of the structure's list, and are given only where an element's atoms differ by 0.05 e or more.", "A Bader charge is not an oxidation state: in a salt it's usually smaller, and in an alloy it also counts how the atoms share the space.", "Our own script averages the atoms' charges, and gives any maximum of the density on a bond between two like atoms of a non-metal or metalloid to those atoms.", "Electrons between the atoms, as in an electride, count as an atom's unless the density has a maximum there."], "values": {"mean_charges_e": {"La": 1.43, "Mg": 1.55, "Cu": -0.5}, "charges_of_unlike_sites_e": {"Cu1": -0.7, "Cu2": -0.3, "Cu3": -0.29, "Cu4": -0.54}, "mean_basin_volumes_Å3": {"La": 20.2, "Mg": 6.5, "Cu": 16.0}}, "structure": {"cell": {"a": 5.039, "c": 16.077}, "sites": [["La", "2c", "1/3", "2/3", 0.25], ["Mg", "4f", "1/3", "2/3", 0.0297], ["Cu", "2a", 0, 0, 0], ["Cu", "2b", 0, 0, 0.25], ["Cu", "2d", "1/3", "2/3", 0.75], ["Cu", "12k", 0.1677, 0.3354, 0.622]], "relaxed_in": "r²SCAN", "starting_structure": "a calculated one from the Materials Project"}, "ground_state": {"method": "r²SCAN", "program": "our DFT code", "energy_above_hull_meV_per_atom": 0, "magnetic_order": "none"}, "run_times": {"this_property": ["Our DFT code, r²SCAN single point with Bader charges (24 atoms, 300 k-points): 24 s on 16 vCPUs (AMD EPYC)."]}}